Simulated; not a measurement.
{"layers_of": "Al", "formula": "Al", "series": "Only the coverage changes.", "face": "θ-CuAl₂(101)", "about": "Part of a network of reactions for the thermal atomic layer deposition of CuAl2 on itself. The slab was cut from the crystal at rev-vdW-DF2's lattice (a = 6.044, c = 4.870 Å), and is 6.3 Å thick, with its lowest 42% of atoms held and Al and Cu outermost. In rev-vdW-DF2 its surface energy is 20% above that of the lowest face that was tried, (001), at chemical potentials midway between those of the film's equilibria with its two neighbouring solids. In rev-vdW-DF2's tests of this slab with Cl, CO and an adatom, a finer k-mesh than the energies' moved an energy of adsorption by up to 0.03 eV (2.5%), a wider cell (where the site was the same) by 0.01 eV (1.1%), and more held layers by 0.11 eV (10.4%), where the percentages are of those energies' mean size. By rev-vdW-DF2's static energies this ending would take up more Al even at the film's Al-poor limit, so a lone fragment here binds to a face that would probably be partly covered. The film is taken to be this form of the crystal, though it may grow in another, or be amorphous.", "method": "Plane-wave PAW DFT in our DFT code. rev-vdW-DF2 made the structures and vibrations, from starts that learned potentials proposed, and r²SCAN+rVV10, optB88-vdW and RPBE are single points on those structures. optB88-vdW is close kin to rev-vdW-DF2, so their agreement shows little. RPBE has no dispersion, so it binds large fragments too weakly, to the slab and to each other. A star marks what is adsorbed. Energies are electronic, with no zero-point energy unless they say so. PET-MAD ran with D3 dispersion. The slab is Al48Cu24, with its lowest 30 atoms held, in a cell of 1.41 nm² by 22.5 Å, with a dipole correction. Its k-mesh is 2×2 shifted for structures and 3×3 shifted for energies, which are extrapolated from a Gaussian smearing of 0.2 eV. Each energy had a search for lower electronic states. rev-vdW-DF2's also tested for a magnet, and the other methods have spin only where it found one. Each layer is the lowest that was found with every copy whole and touching the slab, and with no atom of the slab over about 1.8 Å from its site. It has to repeat with the cell, so an order that doesn't fit is missed. Copies may not come within bonding distance, of about 1.25 single bonds, except by metal, Si or B atoms, or as bare P. Nothing here tests a layer against breaking up, or against a compound of the film.", "known_errors": ["Against 9 binding energies of H, O and small molecules on Ru, Rh and Ir, derived from measurements, the mean absolute error was 0.33 eV (29% of the mean size) in rev-vdW-DF2, 0.49 (43%) in r²SCAN+rVV10, 0.33 (29%) in optB88-vdW and 0.29 (25%) in RPBE. In rev-vdW-DF2, all of them were too strong. RPBE's error is mostly that of NH₃ and two alkanes, which it binds too weakly or not at all. In rev-vdW-DF2, 7 differences between them of over 0.2 eV (0.61 on average) were 25% off, and 100% had the right sign. So rev-vdW-DF2 missed our pass mark (0.2 eV and 25%, with differences under 50% off and 85% right in sign). Trends between faces are barely tested. No measured case had a halogen, a precursor or a large ligand, or was on Mo or a compound.", "Against the 7 densest layers seen in vacuum on Ru and Rh, the mean absolute error was 0.10 of a layer (17% of the mean size) in rev-vdW-DF2, 0.14 (23%) in r²SCAN+rVV10, 0.10 (17%) in optB88-vdW and 0.08 (14%) in RPBE. Ours end where one more molecule binds by under 30 kT, partly at assumed temperatures, and Cl's and Br's were 56% and 31% too dense in rev-vdW-DF2, though slow sticking may limit the measured ones. Against 2 measured falls of binding with coverage on Ru, the mean absolute error was 0.18 eV (41% of the mean size) in rev-vdW-DF2, 0.15 (34%) in r²SCAN+rVV10, 0.18 (40%) in optB88-vdW and 0.07 (16%) in RPBE. So rev-vdW-DF2 met our pass mark (20% in the layers, and 0.2 eV and 50% in the falls). No measured case was of a large ligand, or on Mo or a compound.", "For 42 random fragments and faces, a search twice as long from another seed differed by 0.010 eV a copy on average over 216 counts (4% of their mean change with coverage), and 0.24 at worst, where no atom of the slab had moved by over 0.8 Å. Where one had, it was 0.037 eV a copy on average over 69 counts (11% of their mean change with coverage), and 0.23 at worst.", "In 54 random cases with no spin in the narrower cells, VASP's r²SCAN+rVV10 gave the changes in a copy's mean energy with coverage within 0.011 eV of this program's on average (2.4% of their mean size), and 0.05 eV at worst."], "search": "At each count the learned potential PET-MAD began 64 to 128 relaxations, of ordered and random arrangements and of changes to the lowest. Another learned potential also ranked the lowest, with short anneals. DFT relaxed up to 4 of each count, and a lower one may exist.", "reaction": "Al(solid) → Al*", "how_to_read": "A further copy's energy is the mean for those added since the row before. Structures have z from the clean slab's highest atom. Only the last listed copy vibrates, with everything else still, and it needn't be a typical one.", "clean_face_in_rev-vdW-DF2": {"sides_Å": [[12.09, 0.0], [-3.02, 11.64]], "repeats_of_its_smallest_cell": 6, "work_function_eV": 4.6, "highest_atoms_Å": "Cu -0.02 5.92 -2.20; Cu 6.03 5.92 -2.20; Cu 3.01 2.04 -2.20; Cu 9.05 2.04 -2.20; Cu 9.05 9.81 -2.20; Cu 3.01 9.81 -2.20; Al 10.03 4.37 -1.84; Al 3.99 4.37 -1.84; Al 0.96 0.49 -1.84; Al 7.01 0.49 -1.84; Al 7.01 8.26 -1.84; Al 0.96 8.26 -1.84; Al 2.02 5.88 -0.70; Al 8.06 5.88 -0.70; Al 5.04 2.00 -0.70; Al 11.09 1.99 -0.70; Al -1.00 9.76 -0.70; Al 5.04 9.76 -0.70; Cu 0.02 4.31 -0.32; Cu 6.06 4.31 -0.31; Cu 3.04 0.43 -0.31; Cu 9.08 0.42 -0.32; Cu 9.08 8.19 -0.32; Cu 3.04 8.19 -0.32; Al 4.68 6.40 0.00; Al -1.36 6.40 0.00; Al 7.71 2.52 0.00; Al 1.66 2.52 0.00; Al 1.66 10.29 0.00; Al 7.71 10.28 0.00"}, "layers": [{"copies": 1, "per_nm²": 0.7, "each_further_copy_eV": {"rev-vdW-DF2": 0.02, "r²SCAN+rVV10": -0.05, "optB88-vdW": 0.02, "RPBE": 0.04, "range": "0.09 eV, of values near zero (0.07 eV without RPBE)", "signs": "differ, but only by RPBE's"}, "in_rev-vdW-DF2": {"copies_by_their_bonds": {"Al to 5 Al and 1 Cu": 1}, "bonds_to_the_slab_Å": {"Al–Al": "2.70 to 2.89", "Al–Cu": "2.53"}, "mean_bader_charge_e": 0.23, "work_function_eV": 4.5, "largest_move_of_a_slab_atom_Å": 0.16, "the_last_copy's_wavenumbers_cm-1": "158 171 235", "structure_Å": "Al 3.69 4.02 0.71"}}, {"copies": 3, "per_nm²": 2.1, "each_further_copy_eV": {"rev-vdW-DF2": -0.14, "r²SCAN+rVV10": -0.14, "optB88-vdW": -0.15, "RPBE": -0.09, "range": "0.06 eV, 46% of their mean size (0.01 eV without RPBE)", "signs": "agree"}, "mean_of_all_copies_eV": {"rev-vdW-DF2": -0.08, "r²SCAN+rVV10": -0.11, "optB88-vdW": -0.1, "RPBE": -0.05}, "in_rev-vdW-DF2": {"copies_by_their_bonds": {"Al to 5 Al and 1 Cu": 3}, "bonds_to_the_slab_Å": {"Al–Al": "2.61 to 2.94", "Al–Cu": "2.47"}, "to_the_nearest_other_copy_Å": "4.92", "mean_bader_charge_e": 0.1, "work_function_eV": 4.38, "largest_move_of_a_slab_atom_Å": 0.28, "the_last_copy's_wavenumbers_cm-1": "170 191 280", "structure_Å": "Al 0.81 0.37 0.80; Al 3.83 4.25 0.80; Al 6.85 8.13 0.80"}}, {"copies": 6, "per_nm²": 4.3, "each_further_copy_eV": {"rev-vdW-DF2": -0.14, "r²SCAN+rVV10": -0.17, "optB88-vdW": -0.15, "RPBE": -0.08, "range": "0.09 eV, 67% of their mean size (0.03 eV without RPBE)", "signs": "agree"}, "mean_of_all_copies_eV": {"rev-vdW-DF2": -0.11, "r²SCAN+rVV10": -0.14, "optB88-vdW": -0.12, "RPBE": -0.06}, "in_rev-vdW-DF2": {"copies_by_their_bonds": {"Al to 5 Al and 1 Cu": 6}, "bonds_to_the_slab_Å": {"Al–Al": "2.61 to 2.94", "Al–Cu": "2.45"}, "to_the_nearest_other_copy_Å": "4.92", "mean_bader_charge_e": 0.1, "work_function_eV": 4.2, "largest_move_of_a_slab_atom_Å": 0.3, "the_last_copy's_wavenumbers_cm-1": "169 193 283", "structure_Å": "Al 3.84 4.26 0.81; Al 6.86 8.15 0.81; Al 0.82 0.38 0.81; Al 0.82 8.15 0.81; Al 6.86 0.38 0.81; Al 9.88 4.27 0.81"}}, {"copies": 9, "per_nm²": 6.4, "each_further_copy_eV": {"rev-vdW-DF2": 0.15, "r²SCAN+rVV10": 0.2, "optB88-vdW": 0.13, "RPBE": 0.18, "range": "0.07 eV, 42% of their mean size (0.07 eV without RPBE)", "signs": "agree"}, "mean_of_all_copies_eV": {"rev-vdW-DF2": -0.03, "r²SCAN+rVV10": -0.03, "optB88-vdW": -0.04, "RPBE": 0.02}, "in_rev-vdW-DF2": {"copies_by_their_bonds": {"Al to 5 Al and 1 Cu": 6, "Al to 2 Al and 1 Cu": 3}, "bonds_to_the_slab_Å": {"Al–Al": "2.60 to 3.09", "Al–Cu": "2.44 to 2.64"}, "to_the_nearest_other_copy_Å": "2.65 to 4.78", "contacts_of_bonding_length_between_copies": {"Al–Al": 8}, "mean_bader_charge_e": 0.17, "work_function_eV": 4.26, "largest_move_of_a_slab_atom_Å": 0.43, "the_last_copy_is_bonded": "Al to 5 Al and 1 Cu", "the_last_copy's_wavenumbers_cm-1": "135 165 248", "structure_Å": "Al 10.39 8.98 1.76; Al 8.99 6.73 1.87; Al -2.02 11.79 0.96; Al 6.78 8.19 0.82; Al 9.95 4.32 0.92; Al 6.54 5.58 1.73; Al 6.91 0.48 0.86; Al 0.80 8.33 0.92; Al 3.96 4.23 0.99"}}, {"copies": 12, "per_nm²": 8.5, "each_further_copy_eV": {"rev-vdW-DF2": -0.06, "r²SCAN+rVV10": -0.12, "optB88-vdW": -0.07, "RPBE": -0.07, "range": "0.06 eV, of values near zero (0.06 eV without RPBE)", "signs": "agree"}, "mean_of_all_copies_eV": {"rev-vdW-DF2": -0.03, "r²SCAN+rVV10": -0.05, "optB88-vdW": -0.05, "RPBE": 0.0}, "in_rev-vdW-DF2": {"copies_by_their_bonds": {"Al to 2 Al and 1 Cu": 6, "Al to 5 Al and 1 Cu": 6}, "bonds_to_the_slab_Å": {"Al–Al": "2.59 to 3.09", "Al–Cu": "2.43 to 2.75"}, "to_the_nearest_other_copy_Å": "2.56 to 2.80", "contacts_of_bonding_length_between_copies": {"Al–Al": 16}, "mean_bader_charge_e": 0.15, "work_function_eV": 4.23, "largest_move_of_a_slab_atom_Å": 0.52, "the_last_copy_is_bonded": "Al to 5 Al and 1 Cu", "the_last_copy's_wavenumbers_cm-1": "150 167 240", "structure_Å": "Al 3.45 1.73 1.85; Al -1.64 8.93 1.83; Al 7.44 4.77 1.87; Al 0.21 10.77 1.96; Al 9.02 6.81 1.97; Al 5.92 2.71 1.99; Al 6.96 0.45 0.97; Al 0.93 8.29 0.94; Al 9.96 4.37 0.93; Al 6.83 8.16 0.92; Al 3.78 4.30 0.92; Al 0.88 0.32 1.00"}}, {"copies": 15, "per_nm²": 10.7, "each_further_copy_eV": {"rev-vdW-DF2": -0.14, "r²SCAN+rVV10": -0.07, "optB88-vdW": -0.16, "RPBE": -0.1, "range": "0.09 eV, 77% of their mean size (0.09 eV without RPBE)", "signs": "agree"}, "mean_of_all_copies_eV": {"rev-vdW-DF2": -0.06, "r²SCAN+rVV10": -0.05, "optB88-vdW": -0.07, "RPBE": -0.02}, "in_rev-vdW-DF2": {"copies_by_their_bonds": {"Al to 2 Al and 1 Cu": 8, "Al to 5 Al and 1 Cu": 4, "Al to 4 Al and 1 Cu": 2, "Al to 1 Al and 1 Cu": 1}, "bonds_to_the_slab_Å": {"Al–Al": "2.65 to 3.15", "Al–Cu": "2.44 to 2.74"}, "to_the_nearest_other_copy_Å": "2.61 to 2.78", "contacts_of_bonding_length_between_copies": {"Al–Al": 26}, "mean_bader_charge_e": 0.18, "work_function_eV": 4.35, "largest_move_of_a_slab_atom_Å": 0.56, "the_last_copy_is_bonded": "Al to 5 Al and 1 Cu", "the_last_copy's_wavenumbers_cm-1": "147 208 242", "structure_Å": "Al 6.47 10.80 1.99; Al 9.95 4.43 0.95; Al 7.08 0.34 1.26; Al 6.01 2.75 2.00; Al 7.40 4.95 1.86; Al 4.33 9.08 1.81; Al 9.19 6.96 1.96; Al 3.60 1.63 1.84; Al 6.90 8.25 1.06; Al 9.30 9.70 2.02; Al 3.80 4.39 1.16; Al -0.10 10.67 1.98; Al 2.99 6.81 1.97; Al 0.90 8.31 1.12; Al 0.85 0.58 0.99"}}, {"copies": 18, "per_nm²": 12.8, "each_further_copy_eV": {"rev-vdW-DF2": -0.2, "r²SCAN+rVV10": -0.16, "optB88-vdW": -0.19, "RPBE": -0.18, "range": "0.04 eV, 22% of their mean size (0.04 eV without RPBE)", "signs": "agree"}, "mean_of_all_copies_eV": {"rev-vdW-DF2": -0.08, "r²SCAN+rVV10": -0.07, "optB88-vdW": -0.09, "RPBE": -0.05}, "in_rev-vdW-DF2": {"copies_by_their_bonds": {"Al to 2 Al and 1 Cu": 9, "Al to 4 Al and 1 Cu": 4, "Al to 1 Al and 1 Cu": 3, "Al to 5 Al and 1 Cu": 2}, "bonds_to_the_slab_Å": {"Al–Al": "2.66 to 3.17", "Al–Cu": "2.52 to 2.78"}, "to_the_nearest_other_copy_Å": "2.66 to 2.79", "contacts_of_bonding_length_between_copies": {"Al–Al": 36}, "mean_bader_charge_e": 0.18, "work_function_eV": 4.34, "largest_move_of_a_slab_atom_Å": 0.57, "the_last_copy_is_bonded": "Al to 2 Al and 1 Cu", "the_last_copy's_wavenumbers_cm-1": "106 181 243", "structure_Å": "Al 3.42 6.75 2.10; Al 9.73 9.40 1.90; Al 4.33 1.29 1.90; Al 1.36 5.04 1.88; Al 4.03 4.15 1.30; Al 6.31 5.77 2.04; Al 0.07 10.58 2.04; Al -2.17 12.14 1.18; Al 8.93 6.80 2.02; Al 6.19 10.80 2.02; Al 9.90 4.47 1.14; Al 6.50 2.99 2.10; Al 9.30 1.91 2.08; Al 6.81 8.35 1.07; Al 1.00 8.12 1.27; Al 11.97 2.83 2.05; Al 6.89 0.46 1.07; Al 3.87 9.38 1.85"}}, {"copies": 21, "per_nm²": 14.9, "each_further_copy_eV": {"rev-vdW-DF2": 0.2, "r²SCAN+rVV10": 0.22, "optB88-vdW": 0.19, "RPBE": 0.2, "range": "0.03 eV, 15% of their mean size (0.03 eV without RPBE)", "signs": "agree"}, "mean_of_all_copies_eV": {"rev-vdW-DF2": -0.04, "r²SCAN+rVV10": -0.03, "optB88-vdW": -0.05, "RPBE": -0.01}, "in_rev-vdW-DF2": {"copies_by_their_bonds": {"Al to 1 Al and 1 Cu": 7, "Al to 2 Al and 1 Cu": 6, "Al to 4 Al and 1 Cu": 4, "Al to 1 Al": 3, "Al to 5 Al and 1 Cu": 1}, "bonds_to_the_slab_Å": {"Al–Al": "2.68 to 3.16", "Al–Cu": "2.52 to 2.82"}, "to_the_nearest_other_copy_Å": "2.59 to 2.84", "contacts_of_bonding_length_between_copies": {"Al–Al": 53}, "mean_bader_charge_e": 0.15, "work_function_eV": 4.21, "largest_move_of_a_slab_atom_Å": 0.73, "the_last_copy_is_bonded": "Al to 1 Al and 1 Cu", "the_last_copy's_wavenumbers_cm-1": "136 225 242", "structure_Å": "Al 1.37 5.06 2.03; Al 6.64 8.36 0.99; Al 13.22 0.29 1.51; Al 0.57 10.56 2.16; Al 6.51 3.13 2.09; Al 8.68 6.85 2.06; Al 8.35 9.92 2.52; Al 2.16 2.62 2.81; Al 3.94 4.23 1.16; Al 9.78 4.49 1.12; Al 1.09 7.98 1.28; Al 6.80 0.58 1.00; Al 9.09 1.94 2.13; Al -0.85 6.23 2.69; Al 3.38 9.62 2.03; Al 5.90 10.81 2.00; Al -0.35 2.68 1.91; Al 3.51 6.86 2.10; Al 6.12 5.85 2.15; Al -1.44 8.81 2.04; Al 1.30 13.09 2.03"}}, {"copies": 24, "per_nm²": 17.1, "each_further_copy_eV": {"rev-vdW-DF2": 0.44, "r²SCAN+rVV10": 0.56, "optB88-vdW": 0.41, "RPBE": 0.49, "range": "0.15 eV, 32% of their mean size (0.15 eV without RPBE)", "signs": "agree"}, "mean_of_all_copies_eV": {"rev-vdW-DF2": 0.02, "r²SCAN+rVV10": 0.04, "optB88-vdW": 0.01, "RPBE": 0.05}, "in_rev-vdW-DF2": {"copies_by_their_bonds": {"Al to 2 Al": 6, "Al to 5 Al and 1 Cu": 6, "Al to 1 Al and 1 Cu": 6, "Al to 1 Al": 6}, "bonds_to_the_slab_Å": {"Al–Al": "2.71 to 3.17", "Al–Cu": "2.43 to 2.63"}, "to_the_nearest_other_copy_Å": "2.64 to 2.71", "contacts_of_bonding_length_between_copies": {"Al–Al": 66}, "mean_bader_charge_e": 0.11, "work_function_eV": 4.14, "largest_move_of_a_slab_atom_Å": 0.5, "the_last_copy_is_bonded": "Al to 1 Al", "the_last_copy's_wavenumbers_cm-1": "138 176 232", "structure_Å": "Al 6.10 10.35 2.15; Al 12.15 2.58 2.15; Al 3.08 6.46 2.15; Al 4.13 4.22 1.07; Al 7.16 8.10 1.07; Al 1.11 0.34 1.07; Al 3.52 1.49 2.11; Al 6.54 5.38 2.11; Al 9.57 9.26 2.11; Al 0.04 10.34 2.14; Al 6.09 2.58 2.14; Al 9.11 6.46 2.14; Al 9.58 1.50 2.10; Al 0.52 5.37 2.10; Al 3.54 9.26 2.10; Al 10.19 4.22 1.07; Al 1.12 8.10 1.07; Al 7.16 0.34 1.07; Al 5.46 7.59 3.06; Al 8.48 11.46 3.05; Al 2.43 3.70 3.06; Al 8.46 3.70 3.04; Al -0.60 7.57 3.04; Al 2.42 11.46 3.04"}}], "denser_layers": "With 25 copies PET-MAD's relaxations left no such layer: a copy rose out of contact with the slab (30 starts); one of the slab's atoms left its site (2 starts). DFT didn't try that count. So the last row is where the search ended, and a real layer may saturate before or after it.", "unevenness": "In rev-vdW-DF2 these counts lie above patches of a thinner and a denser layer: 9 (0.64 eV a cell), 12 (0.64 eV a cell), 15 (0.40 eV a cell). Either the copies gather into islands, or the cell or the search missed a lower arrangement.", "lower_structures": ["In rev-vdW-DF2, with 24 in the cell, a start in which a copy rose out of contact with the slab ended 0.95 eV a cell lower, so that layer is at best metastable."], "whether_the_methods_agree_on_further_copies": {"margin_eV": 0.05, "on_each_member's_sign": {"agree": 8, "disagree": 0, "too_close_to_tell": 1}, "on_each_pair's_order": {"agree": 24, "disagree": 1, "too_close_to_tell": 11}}, "run_times": ["a search for a fragment's layers with the learned potential PET-MAD (102 atoms): 2,248 s on 16 vCPUs (AMD EPYC).", "anneals by molecular dynamics, and relaxations with a learned potential, and not DFT, 9 runs (73 to 96 atoms): 93 to 139 s each on one shared H100.", "relaxations with a learned potential, and not DFT, 9 runs (73 to 96 atoms): 1 to 2 s each on one shared H100.", "rev-vdW-DF2 relaxation of a slab in our DFT code, 35 runs (72 to 96 atoms): 37 to 416 s each on 16 vCPUs (AMD EPYC, Intel Xeon).", "rev-vdW-DF2 single point on a slab in our DFT code, with a search for lower electronic states, 11 runs (72 to 96 atoms): 18 to 542 s each on 16 vCPUs (AMD EPYC, Intel Xeon).", "r²SCAN+rVV10 single point on a slab in our DFT code, with a search for lower electronic states, 10 runs (72 to 96 atoms): 85 to 290 s each on 16 vCPUs (AMD EPYC, Intel Xeon).", "optB88-vdW single point on a slab in our DFT code, with a search for lower electronic states, 10 runs (72 to 96 atoms): 28 to 153 s each on 16 vCPUs (AMD EPYC, Intel Xeon).", "RPBE single point on a slab in our DFT code, with a search for lower electronic states, 10 runs (72 to 96 atoms): 21 to 91 s each on 16 vCPUs (AMD EPYC, Intel Xeon).", "rev-vdW-DF2 force constants of an adsorbate by finite differences in our DFT code, 9 runs (73 to 96 atoms): 59 to 250 s each on 16 vCPUs (AMD EPYC, Intel Xeon)."]}